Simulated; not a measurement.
{"formula": "CaCu(SeO3)2", "space_group": "C2/c", "property": "electric field gradients and quadrupole couplings", "method": {"name": "r²SCAN+U (U = 3 eV on Cu)", "program": "dft", "known_error": "In our tests on 74 crystals, none a known magnet or with a U, 83 quadrupole couplings lay typically 10% from the measured ones, but small ones can be far off, and in four salts with nearly degenerate d orbitals Fe's Mössbauer splittings were mostly 1.6 to 3 times too large."}, "notes": ["The gradients are for atoms at rest. Vzz is the tensor's principal value of largest size. A coupling is the size of eQVzz/h, for the isotope's tabulated quadrupole moment Q (Stone, IAEA, INDC(NDS)-0833, 2021). A site's number counts its element's sites in the structure's order.", "The gradients are those of the magnetic state, whose order, uneven filling of the orbitals or slight distortion can give a site a gradient or an asymmetry that the structure's symmetry forbids. Where it makes a site's atoms differ, the largest is given. An NQR line leaves out the hyperfine field of that order, which would split it.", "The remaining notes are on the crystal's structure and ground state.", "In our tests on ten oxides and oxychlorides of divalent Cu, the gap in r²SCAN with a U missed measured ones by 0.4 eV on average, and was from 1.0 too narrow to 0.4 too wide.", "r²SCAN+U can choose the wrong magnetic order, or give one to a crystal that really has none."], "caution": "Some of these results are doubtful; see the notes after them.", "structure": {"cell": {"a": 7.795, "b": 5.13, "c": 14.197, "beta": 89.73}, "sites": [["Ca", "4e", 0, 0.0666, 0.25], ["Cu", "4a", 0, 0, 0], ["Se", "8f", 0.1477, 0.4992, 0.098], ["O", "8f", 0.0476, 0.2044, 0.6117], ["O", "8f", 0.0271, 0.2926, 0.4132], ["O", "8f", 0.2037, 0.4285, 0.208]], "relaxed_in": "r²SCAN+U (U = 3 eV on Cu)", "starting_structure": "a calculated one from the Open Quantum Materials Database"}, "values": {"sites": {"Ca": {"Vzz_1e21_V_per_m2": -0.59, "asymmetry": 0.85, "isotope": "43Ca", "quadrupole_coupling_size_MHz": 0.579, "highest_NQR_line_MHz": 0.114}, "Cu": {"Vzz_1e21_V_per_m2": -8.63, "asymmetry": 0.09, "Vzz_axis": "at 89° to its shortest bond (to O)", "isotope": "63Cu", "quadrupole_coupling_size_MHz": 45.9, "highest_NQR_line_MHz": 23.0}, "Se": {"Vzz_1e21_V_per_m2": -34.9, "asymmetry": 0.16}, "O1": {"Vzz_1e21_V_per_m2": 13.2, "asymmetry": 0.45, "isotope": "17O", "quadrupole_coupling_size_MHz": 8.16, "highest_NQR_line_MHz": 2.36}, "O2": {"Vzz_1e21_V_per_m2": 12.9, "asymmetry": 0.49, "isotope": "17O", "quadrupole_coupling_size_MHz": 8.0, "highest_NQR_line_MHz": 2.3}, "O3": {"Vzz_1e21_V_per_m2": 14.4, "asymmetry": 0.18, "isotope": "17O", "quadrupole_coupling_size_MHz": 8.89, "highest_NQR_line_MHz": 2.65}}}, "ground_state": {"method": "r²SCAN+U", "program": "dft", "energy_above_hull_meV_per_atom": 4, "magnetic_order": "antiferromagnetic"}, "notes_on_the_results": {"notes": ["Among the atoms of Cu, Vzz lies along 2 different directions.", "By Löwdin's projections, Cu's d orbitals hold 9.29 electrons, and dxy + dx²−y² − (dxz + dyz)/2 − dz² is −0.61, with z along the axis of Vzz. These counts move charge from anions to cations, so they compare only between sites with like neighbours, and to about 0.03 electron. A positive imbalance makes Vzz more positive, but uneven p orbitals, which aren't counted, often outweigh it.", "Where the asymmetry is near 1, Vzz's sign and axis say little.", "The remaining notes are on the crystal's structure and ground state.", "The electrons with a U may settle in several states, and this is the lowest that a search found in this cell."]}, "run_times": {"this_property": ["r²SCAN+U single point with electric field gradients (40 atoms, 96 k-points, spin-polarised): 87 s on 16 vCPUs (AMD EPYC).", "r²SCAN+U single point (40 atoms, 96 k-points, spin-polarised): 2.8 min on 16 vCPUs (AMD EPYC).", "Together these used 67 vCPU-minutes."]}}